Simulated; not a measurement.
{"formula": "LiVF3", "space_group": "R3c", "property": "magnetic ordering temperature, exchange couplings and magnons", "method": {"name": "r²SCAN+U (U = 1 eV on V) fit to collinear orders' energies, with a classical Monte Carlo", "program": "The DFT code and UppASD 6.0.2", "known_error": "On oxides and fluorides with a U it was mostly too low, and came within a quarter of the measured ordering temperature for 7 of 9 in our first test but only 1 of 11 in a second, where it gave 0.1 to 2 times the measured one, and it was far too high for a ferromagnetic iodide."}, "notes": ["The couplings are from the energies of collinear orders, with the relaxed crystal held. 12 runs were made, in cells of up to 20 atoms. The k-meshes have 48 to 108 points.", "The Curie–Weiss temperature is much rougher than an ordering temperature, and can have the wrong sign where couplings compete.", "A coupling's neighbours are the number of such pairs that an atom of its first site has, on average.", "With the same couplings, quantum spins S would have mean-field and Curie–Weiss temperatures (S + 1)/S times as large as these classical ones.", "With a U the couplings and magnons may still be too strong. Classical spins order too low, which can hide that in the temperature.", "The remaining notes are on the crystal's structure and ground state.", "In our tests on five chlorides and bromides, the gap in r²SCAN with a U was up to 1.5 eV too narrow. We have tested no fluoride, whose gap may be several eV too narrow.", "r²SCAN+U can choose the wrong magnetic order, or give one to a crystal that really has none."], "values": {"curie_temperature_K": 10, "mean_field_temperature_K": 14, "curie_weiss_temperature_K": 14, "model_keeps_the_order": true, "magnon_bandwidth_meV": 4.8, "spin_wave_stiffness_meV_Å2": 5.8, "exchange_stiffness_pJ_per_m": 0.13, "mean_spins_with_what_they_induce_μB": {"V": 3.0}, "chief_couplings": [{"pair": "V–V", "distance_Å": 3.8, "neighbours": 6, "J_meV": 0.6}, {"pair": "V–V", "distance_Å": 5.17, "neighbours": 6, "J_meV": -0.01}, {"pair": "V–V", "distance_Å": 5.57, "neighbours": 6, "J_meV": 0.01}, {"pair": "V–V", "distance_Å": 6.41, "neighbours": 6, "J_meV": 0.0}, {"pair": "V–V", "distance_Å": 7.6, "neighbours": 6, "J_meV": 0.0}]}, "structure": {"cell": {"a": 5.167, "c": 14.115}, "sites": [["Li", "6a", 0, 0, 0], ["V", "6a", 0, 0, 0.2074], ["F", "18b", 0.0074, 0.3165, 0.1146]], "relaxed_in": "r²SCAN+U (U = 1 eV on V)", "starting_structure": "a calculated one from the Materials Project"}, "ground_state": {"method": "r²SCAN+U", "program": "dft", "energy_above_hull_meV_per_atom": 23, "magnetic_order": "ferromagnetic"}, "notes_on_the_results": {"notes": ["They are fitted to E = −Σ J e·e over pairs of unit vectors, so a positive J favours parallel spins. There are 5 couplings, out to 7.6 Å, which take in those of longer bonds. The fit has no separate term for one bond within that reach, at 7.06 Å, so its coupling is either missing or taken in by others. The fit misses the energies by 0.00 meV per spin, where those energies span 3.6 meV per spin.", "All of one atom's couplings add up to: V +3.59 meV.", "In the model this order is stable against every small turn, so no spiral, canting or other order lies lower.", "The magnons are from linear spin-wave theory without anisotropy. Their stiffness is the geometric mean of three principal values that run from 5.2 to 7.2 meV Å².", "The remaining notes are on the crystal's structure and ground state.", "The gap depends on the magnetic order: on the k-points of the final runs in r²SCAN+U, an order with opposed spins at +1.2 meV per V has a gap about 0.3 eV wider than the given order's."]}, "run_times": {"this_property": ["r²SCAN+U single point, 9 runs (spin-polarised): from 15 s (10 atoms, 108 k-points) to 49 s (20 atoms, 50 k-points) on 4 vCPUs (Intel Xeon), summing to 4.7 min.", "r²SCAN+U single point, 3 runs (20 atoms, spin-polarised): from 16 s to 24 s (both of those: 50 k-points) on 16 vCPUs (Intel Xeon), summing to 61 s.", "UppASD, classical Heisenberg Monte Carlo temperature scan with the model's ground state and spin waves (2 spins and 30 couplings per cell, supercells of some thousands of spins): 17 s on 16 vCPUs (Intel Xeon).", "Together these used 39 vCPU-minutes."]}}